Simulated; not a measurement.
{"formula": "PtSe", "space_group": "P4_2/mmc", "property": "surface energy and band edges", "of": {"face": "(1 0 2)", "termination": "half a plane of Pt, with PtSe2 at 1.21 Å beneath it as cut"}, "method": {"name": "r²SCAN on a slab, with HSE06 for the band edges that are marked so", "program": "dft", "known_error": "In our tests on ten faces, ionisation energies were on average 0.4 eV off in HSE06 and 0.8 in r²SCAN, and up to 1.1 and 1.7 too low (MgO), and seven faces' affinities 0.3 and 0.4 eV off on average, and up to 0.9 and 1.2; the surface energy is untested."}, "notes": ["The band edges given are the crystal's own.", "The surface stress is rough: in our test on one face of a metal, it went from 0.8 to 1.9 N/m with the mesh and the thickness.", "The cut leaves half of one plane on each side, and a face that ends in a whole plane can have very different values.", "The cut breaks 11.2 Pt–Se (2.44 Å) bonds per nm², for the two new faces together.", "The slab is bare and stoichiometric. A learned potential (PET-OMat) chose its cut and starting positions, from which r²SCAN relaxed it, with its middle held. A reconstruction may have been missed.", "The remaining notes are on the crystal's structure and ground state.", "The ground state's two gaps alone don't show whether spin–orbit coupling has inverted the bands."], "caution": "Some of these results are doubtful; see the notes after them.", "values": {"surface_energy_J_per_m2": 0.85, "ionisation_energy_eV": 5.54, "electron_affinity_eV": 5.34, "ionisation_energy_hse06_eV": 5.93, "electron_affinity_hse06_eV": 5.0, "work_function_eV": 5.17, "gap_at_face_eV": 0.0, "tensile_surface_stress_averaged_over_directions_N_per_m": 0.1, "outer_atoms_move_out_from_slab_middle_A": {"Pt": -2.1}}, "structure": {"cell": {"a": 3.669, "c": 6.432}, "sites": [["Pt", "2c", 0, 0.5, 0], ["Se", "2e", 0, 0, 0.25]], "relaxed_in": "r²SCAN", "starting_structure": "a calculated one, made by putting other elements into a structure from the Materials Project or the Crystallography Open Database and relaxing it with the learned potential PET-OMat", "slab": {"atoms": 72, "thickness_A": 21.8, "surface_cell": {"a": 7.34, "b": 9.76, "gamma": 90.0}}}, "ground_state": {"method": "r²SCAN", "program": "dft", "energy_above_hull_meV_per_atom": 17, "magnetic_order": "none"}, "notes_on_the_results": {"notes": ["Relaxing moves Pt atoms by up to 2.1 Å, so the values are of a face that has rearranged, and may no longer end as it was cut.", "The face has states of its own at the Fermi level. Moments or a larger reconstruction could open a gap and lower the energy.", "In the slab's middle the Fermi level lies 0.2 eV above the crystal's gap. In a thick crystal, charge would pass between the face and the inside and bend the bands, so the ionisation energy and the affinity may be too high by about as much.", "HSE06 was run on a mesh that is coarse for a slab with no gap, so its band edges are less sure.", "The values leave out spin–orbit coupling, which takes the crystal's gap from 0.20 to 0.29 eV, and can move both band edges. If it inverts the bands, the real face may have states that cross the gap.", "Another cut of this face, which the learned potential puts about as low or lower, wasn't calculated to the end or failed a check.", "The remaining notes are on the crystal's structure and ground state.", "In r²SCAN, a gap as narrow as this crystal's is often half the real one, or less."]}, "run_times": {"this_property": ["The learned potential PET-OMat, first guess at the structure, which DFT may not use (4 atoms): 7 s on 4 vCPUs (Intel Xeon).", "The learned potential PET-OMat, screening and relaxations of candidate slabs, 3 runs (at most 128 atoms): from 34 s (1 face) to 3.2 min (12 faces) on 16 vCPUs, summing to 4.4 min.", "r²SCAN relaxation in a fixed cell, 8 runs (cell with vacuum): from 15 s (20 atoms, 18 k-points, 6 steps) to 2.1 min (72 atoms, 20 k-points, 3 steps) on 16 vCPUs (AMD EPYC), summing to 7.3 min.", "r²SCAN single point, 7 runs: from 9 s (4 atoms, 352 k-points) to 59 s (32 atoms, 12 k-points, cell with vacuum) on 4 vCPUs (AMD EPYC), summing to 3.1 min.", "r²SCAN single point, 12 runs: from 19 s (8 atoms, 1,296 k-points) to 3.8 min (72 atoms, 48 k-points, cell with vacuum) on 16 vCPUs (AMD EPYC), summing to 16 min.", "r²SCAN single point with band energies, 3 runs (cell with vacuum): from 38 s (28 atoms, 32 k-points, bands at 26 k-points) to 4.0 min (72 atoms, 48 k-points, bands at 14 k-points) on 16 vCPUs (AMD EPYC), summing to 6.7 min.", "r²SCAN single point with band energies (4 atoms, 216 k-points, bands at 1 k-point): 5 s on 4 vCPUs (AMD EPYC).", "HSE06 single point with band energies (4 atoms, 216 k-points, bands at 3 k-points): 18 s on 16 vCPUs (AMD EPYC).", "HSE06 single point, 3 runs: from 17 s (4 atoms, 216 k-points) to 48 min (32 atoms, 12 k-points, cell with vacuum) on 16 vCPUs (AMD EPYC), summing to 54 min.", "HSE06 single point (48 atoms, 9 k-points, cell with vacuum): 59 min on 32 vCPUs (AMD EPYC).", "Together these used 55 vCPU-hours.", "These runs were for 5 cuts of its faces together."]}}